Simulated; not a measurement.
{"fragment": "SiH3Cl", "formula": "SiH3Cl", "covered_by": "N(CH3)2*, 6 in the cell, or 3.9 a nm²", "face": "NbSi₂(10-12)", "about": "Part of a network of reactions for the thermal atomic layer deposition of NbSi2 on itself. The slab was cut from the crystal at rev-vdW-DF2's lattice (a = 4.810, c = 6.607 Å), and is 7.6 Å thick, with its lowest 52% of atoms held and Si outermost. In rev-vdW-DF2 it had the lowest surface energy, by only 1 to 3%, of 24 endings of 6 low-index faces that aren't polar, each in its smallest cell, at chemical potentials midway between those of the film's equilibria with its two neighbouring solids. In rev-vdW-DF2's tests of this slab with Cl, CO and an adatom, a finer k-mesh than the energies' moved an energy of adsorption by up to 0.006 eV (0.5%), a wider cell (where the site was the same) by 0.01 eV (1.0%), and more held layers by 0.03 eV (2.5%), where the percentages are of those energies' mean size.", "method": "Plane-wave PAW DFT in our DFT code. rev-vdW-DF2 made the structures and vibrations, from starts that learned potentials proposed, and r²SCAN+rVV10, optB88-vdW and RPBE are single points on those structures. optB88-vdW is close kin to rev-vdW-DF2, so their agreement shows little. RPBE has no dispersion, so it binds large fragments too weakly, to the slab and to each other. A star marks what is adsorbed. Energies are electronic, with no zero-point energy unless they say so. PET-MAD ran with D3 dispersion. The slab is Nb27Si60, with its lowest 45 atoms held, in a cell of 1.53 nm² by 25 Å, with a dipole correction. Its k-mesh is 2×2 shifted for structures and 3×3 shifted for energies, which are extrapolated from a Gaussian smearing of 0.2 eV. Each energy had a search for lower electronic states. rev-vdW-DF2's also tested for a magnet, and the other methods have spin only where it found one. In a bond or a structure the slab's atoms are marked (s) and the layer's (l), and z is from the slab's highest atom under the layer alone. Atoms count as bonded within 1.22 times the sum of their covalent radii plus 0.1 Å, and hollows of different stacking aren't told apart. Wavenumbers are with the slab held still, so by the reduced mass the stretch of a bond to one of its atoms is too low, by up to about half where that atom is much the lighter. The layer is held still too, so the stretch of a heavy atom's bond to one of its light atoms can be several times too low. The layer's copies are spectators, and whatever the equation names is added to them. Every structure has that same count, which stay whole on the slab but are arranged anew, and its energy is taken against the layer alone, as its own search arranged it, which needn't be the lowest way. What is added can squeeze the spectators into the rest of a small cell, which can cost more than on a wide face at this coverage. Only a metal atom that is added, bare or in a complex, may bond to spectators, and not if one of its ligands is their like. Any other bond to one counts as another species, and so as another step. Whether such a layer would form, or last at a process's temperature, isn't tested here.", "the_layer_alone_in_rev-vdW-DF2": {"copies_by_their_bonds": {"N to 1 Nb and 1 Si": 3, "N to 1 Si": 3}}, "known_errors": ["Against 9 binding energies of H, O and small molecules on Ru, Rh and Ir, derived from measurements, the mean absolute error was 0.33 eV (29% of the mean size) in rev-vdW-DF2, 0.49 (43%) in r²SCAN+rVV10, 0.33 (29%) in optB88-vdW and 0.29 (25%) in RPBE. In rev-vdW-DF2, all of them were too strong. RPBE's error is mostly that of NH₃ and two alkanes, which it binds too weakly or not at all. In rev-vdW-DF2, 7 differences between them of over 0.2 eV (0.61 on average) were 25% off, and 100% had the right sign. So rev-vdW-DF2 missed our pass mark (0.2 eV and 25%, with differences under 50% off and 85% right in sign). Trends between faces are barely tested. No measured case had a halogen, a precursor or a large ligand, or was on Mo or a compound.", "That check is of clean faces. Among spectators only two values were checked, water's binding among O on Ru and CO's barrier to burning among O on Rh (with 0.44 of a layer, against the measured 0.5), and the mean absolute error was 0.18 eV (20% of the mean size) in rev-vdW-DF2, 0.33 (37%) in r²SCAN+rVV10, 0.18 (21%) in optB88-vdW and 0.27 (30%) in RPBE. These are too few for a pass.", "A lower arrangement may exist. A fragment that is no step's reactant has seldom had such a start.", "Of 161 random states and tops on covered faces, a search twice as long from another seed found one lower by over 0.1 eV for 29 (18%), by 1.12 eV at most, and only a higher one for 25. It found one for 1 of the 2 that had none.", "In 14 random cases with no spin in the narrower cells, VASP's r²SCAN+rVV10 gave the saddles' heights over their two ends within 0.008 eV of this program's on average (1.0% of their mean size), and 0.04 eV at worst."], "search": "The learned potential PET-MAD relaxed 56 starts, and then 32 changes to the lowest. The starts brought the free molecule down onto the layer or into a hole in it, or took its poses from the clean face, so a lower form may lie behind a barrier. Some were set aside, as one of the slab's atoms left its site (3 starts); it broke up (2 starts); it bonded to a spectator (1 start). Another learned potential relaxed the lowest again. DFT relaxed 4 of the proposed structures.", "reaction": "SiH3Cl(g) → SiH3Cl*", "its_energy_eV": {"covered": {"rev-vdW-DF2": -0.32, "r²SCAN+rVV10": -0.34, "optB88-vdW": -0.42, "RPBE": 0.22, "range": "0.64 eV, 197% of their mean size (0.10 eV without RPBE)", "signs": "differ, but only by RPBE's"}, "clean": {"rev-vdW-DF2": -1.0, "r²SCAN+rVV10": -1.03, "optB88-vdW": -0.84, "RPBE": -0.22}}, "rise_from_the_clean_face_eV": {"rev-vdW-DF2": 0.68, "r²SCAN+rVV10": 0.69, "optB88-vdW": 0.42, "RPBE": 0.43, "range": "0.27 eV, 49% of their mean size (0.27 eV without RPBE)", "signs": "agree"}, "in_rev-vdW-DF2": {"bonded": "it lies clear of the slab", "bonded_on_the_clean_face": "Si to 2 Nb and 1 Si; H to 1 Nb (×2)", "bonds_to_the_slab_Å": "none, and the nearest contact is 3.35 Å", "own_bonds_Å": {"Si1–H2": 1.49, "Si1–H3": 1.49, "Si1–H4": 1.49, "Si1–Cl5": 2.08}, "bader_charge_e": -0.01, "bader_charges_e": {"Si1": 2.68, "H2": -0.64, "H3": -0.64, "H4": -0.65, "Cl5": -0.76}, "work_function_eV": {"the_layer_alone": 3.46, "with_it": 3.69}, "wavenumbers_cm-1": "22 43 45 75 92 118 509 652 660 900 913 918 2170 2188 2198", "to_the_nearest_spectators_Å": ["H3–H(l) 2.35", "Si1–H(l) 2.79", "H4–H(l) 3.18"], "structure_Å": "Si1 0.00 0.00 4.01; H2 1.21 -0.73 4.47; H3 0.16 0.48 2.61; H4 -1.21 -0.85 4.14; Cl5 -0.25 1.65 5.24; H(l) -0.56 2.29 1.30; H(l) 0.00 -2.08 2.15; H(l) -2.78 -3.29 2.83"}, "notes": ["SiH3Cl* is bound differently on the clean face (Si to 2 Nb and 1 Si; H to 1 Nb (×2)), so the two faces' values are of unlike states."], "doubts": ["Some of these results are doubtful; see the notes after them."], "notes_on_the_results": {"doubts": ["In rev-vdW-DF2 2 of 4 starts of SiH3Cl* didn't stay as they were. The lowest of those became SiH2Cl* + H*, 0.31 eV below the given state, which may be short-lived.", "In rev-vdW-DF2 1 of 4 starts of SiH3Cl* on the clean face didn't stay as they were. The lowest of those became SiH2Cl* + H*, 0.10 eV above the given state, which may be short-lived."]}, "run_times": ["a search for a fragment's layers with the learned potential PET-MAD (195 atoms): 8,173 s on 16 vCPUs (AMD EPYC).", "anneals by molecular dynamics, and relaxations with a learned potential, and not DFT (141 atoms): 118 s on one shared H100.", "relaxations with a learned potential, and not DFT, 2 runs (141 to 146 atoms): 2 s each on one shared H100.", "rev-vdW-DF2 relaxation of a slab in our DFT code, 8 runs (141 to 146 atoms): 140 to 389 s each on 16 vCPUs (AMD EPYC, Intel Xeon).", "rev-vdW-DF2 single point on a slab in our DFT code, with a search for lower electronic states, 5 runs (141 to 146 atoms): 25 to 388 s each on 16 vCPUs (AMD EPYC).", "a search for a fragment's poses with the learned potential PET-MAD (92 atoms): 336 s on 16 vCPUs (AMD EPYC).", "a search for a fragment's poses among spectators with the learned potential PET-MAD (146 atoms): 1,743 s on 16 vCPUs (Intel Xeon).", "r²SCAN+rVV10 single point on a slab in our DFT code, with a search for lower electronic states, 3 runs (141 to 146 atoms): 207 to 303 s each on 16 vCPUs (AMD EPYC, Intel Xeon).", "optB88-vdW single point on a slab in our DFT code, with a search for lower electronic states, 3 runs (141 to 146 atoms): 51 to 76 s each on 16 vCPUs (AMD EPYC).", "RPBE single point on a slab in our DFT code, with a search for lower electronic states, 3 runs (141 to 146 atoms): 77 to 125 s each on 16 vCPUs (AMD EPYC, Intel Xeon).", "rev-vdW-DF2 force constants of an adsorbate by finite differences in our DFT code (146 atoms): 811 s on 16 vCPUs (AMD EPYC).", "rev-vdW-DF2 relaxation with a molecule's height held in our DFT code, with the learned potential PET-MAD choosing the steps, 2 runs (146 atoms): 251 to 301 s each on 16 vCPUs (Intel Xeon)."]}